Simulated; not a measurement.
{"formula": "ThFe2SiC", "space_group": "Cmcm", "property": "altermagnetism and spin splitting", "method": {"name": "r²SCAN", "program": "dft", "known_error": "Its classing of a given order agreed with a second analysis for all 137 antiferromagnets in our tests, so it is as sure as the calculated order and structure."}, "notes": ["In the calculated order, spins are parallel out to 2.73 Å, and opposed in all of the Fe–Fe pairs at 2.80 Å and in 1/3 at 3.77 Å. The real crystal's pattern can be another.", "The values leave out spin–orbit coupling.", "The remaining notes are on the crystal's structure and ground state.", "r²SCAN can give a metal moments that are too large, or that the real one lacks, and can choose the wrong order."], "structure": {"cell": {"a": 3.766, "b": 10.986, "c": 7.194}, "sites": [["Th", "4c", 0, 0.4533, 0.25], ["Fe", "8f", 0, 0.1679, 0.0557], ["Si", "4c", 0, 0.7306, 0.25], ["C", "4a", 0, 0, 0]], "relaxed_in": "r²SCAN", "starting_structure": "a calculated one from the Materials Project"}, "values": {"is_altermagnet": false, "largest_spin_moment_within_a_sphere_μB": 2.26, "best_other_order_less_best_altermagnet_meV_per_magnetic_atom": -168}, "ground_state": {"method": "r²SCAN", "program": "dft", "energy_above_hull_meV_per_atom": 0, "magnetic_order": "antiferromagnetic"}, "notes_on_the_results": {"notes": ["It isn't an altermagnet, since a translation takes one spin's atoms to the other's, which makes the two spins' bands the same at every k-point. Of the orders that were searched, the best altermagnet lies 168 meV per Fe higher. That compares the best order of each sort on the structure and k-points of the search's rougher runs, and so leaves out what each gains by relaxing."]}}